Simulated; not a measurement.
{"formula": "MgIrPdAl", "space_group": "F-43m", "property": "optical response and colour of a metal", "method": {"name": "r²SCAN", "program": "dft", "known_error": "In our tests on 21 metals, its reflectance near 633 nm missed the measured one by 4 percentage points in the median, but by 19 to 28 in copper, TiN and AuAl₂, and in an earlier test by 38 in VN."}, "notes": ["The spectrum is that of independent particles, without local fields or spin–orbit coupling. The free electrons' damping isn't calculated, but taken as 0.1 eV. The transitions between bands are smeared by 0.1 eV, and their lifetimes, which would smooth peaks and dips, are left out.", "A reflectance is a flat surface's at normal incidence, and the colour is that of its mirror reflection in daylight. They and ε are means over polarisations. The film is free-standing and has that mean ε, and the sunlight is AM1.5G. The sphere is far smaller than the wavelength, and a value for a range is a mean over photon energy.", "The lowest plasmon is taken as the first energy at which ε₁ rises through zero with an ε₂ under 2, or under 5 if that zero is sharp. The strongest peak of energy loss can lie far higher. Over 8 eV ε₁ often grazes zero, so the plasmon can be many eV wide, and another zero could have counted. Its energy hasn't been tested against measurement."], "values": {"unscreened_plasma_energy_of_free_electrons_eV": 6.17, "lowest_plasmon_eV": 18.53, "interband_onset_eV": null, "reflectance_percent": {"450 nm": 46, "550 nm": 56, "633 nm": 64, "650 nm": 65}, "permittivity_at_633_nm": {"ε1": -8.9, "ε2": 13}, "interband_ε2": {"0.5 eV": 51, "0.75 eV": 36, "1 eV": 31, "1.25 eV": 21, "1.5 eV": 18, "2 eV": 12, "3 eV": 9.4, "5 eV": 6.2}, "plasmonic_quality_−ε1/ε2_at_633_nm": 0.68, "colour_CIELAB": {"L*": 80, "a*": 1, "b*": 9, "C*": 9}, "sunlight_absorbed_by_an_opaque_piece_percent": 34, "daylight_through_a_10_nm_film_percent": 34, "absorption_of_a_small_sphere_in_water_um2_per_um3": {"400 to 700 nm": 24, "700 to 1350 nm": 4.9}, "mean_interband_ε2_from_800_to_2500_nm": 30}, "structure": {"cell": {"a": 6.112}, "sites": [["Mg", "4a", 0, 0, 0], ["Ir", "4c", 0.25, 0.25, 0.25], ["Pd", "4d", 0.75, 0.75, 0.75], ["Al", "4b", 0.5, 0.5, 0.5]], "relaxed_in": "r²SCAN", "starting_structure": "a calculated one from the Alexandria database"}, "ground_state": {"method": "r²SCAN", "program": "dft", "energy_above_hull_meV_per_atom": 87, "magnetic_order": "none"}, "notes_on_the_results": {"notes": ["The mean ε₁ first rises through zero at 4.40 eV, but with an ε₂ of 5.6 that is too damped to count as a plasmon. The lowest zero that is sharp, or has little loss, is the plasmon at 18.53 eV.", "The mean ε₂ of the transitions between bands is already over 1 at 0.3 eV, the lowest energy that is looked at, so no onset is given. A clear window, in which it stays under 1 just above the plasmon, is looked for only where the plasmon lies under 5 eV.", "The absorption of a small sphere of it in water has no strong, clear peak between 0.5 and 5 eV, but rises to 56 μm² per μm³ by 5 eV. The sphere's plasmon needs ε₁ near −3.5 and a small ε₂."]}, "run_times": {"this_property": ["r²SCAN single point with independent-particle optics (4 atoms, 1,024 k-points, 55 bands, k·p interpolation between the k-points): 35 s on 4 vCPUs (Intel Xeon)."]}}